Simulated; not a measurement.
{"formula": "Cu3O2F2", "space_group": "P2_1/c", "property": "magnetic ordering temperature, exchange couplings and magnons", "method": {"name": "r²SCAN+U (U = 3 eV on Cu) fit to collinear orders' energies, with a classical Monte Carlo", "program": "The DFT code and UppASD 6.0.2", "known_error": "Our tests had too few crystals with such spins to give its error."}, "notes": ["These values belong to the calculated collinear order, which may well not be the real one, and another order would have others.", "The couplings are from the energies of collinear orders, with the relaxed crystal held. 25 runs were made, in cells of up to 28 atoms. The k-meshes have 36 to 60 points.", "Without a U, this fit gave KCuF₃ five times its measured temperature, so with spins on Cu its temperatures may be far too high.", "The model leaves out anisotropy, which can hold a collinear order against a small gain.", "The Curie–Weiss temperature is much rougher than an ordering temperature, and can have the wrong sign where couplings compete.", "A coupling's neighbours are the number of such pairs that an atom of its first site has, on average.", "With the same couplings, quantum spins S would have mean-field and Curie–Weiss temperatures (S + 1)/S times as large as these classical ones.", "With a U the couplings and magnons may still be too strong. Classical spins order too low, which can hide that in the temperature.", "An element's sites are numbered as they come in the structure.", "The remaining notes are on the crystal's structure and ground state.", "In our tests on ten oxides and oxychlorides of divalent Cu, the gap in r²SCAN with a U missed measured ones by 0.4 eV on average, and was from 1.0 too narrow to 0.4 too wide.", "r²SCAN+U can choose the wrong magnetic order, or give one to a crystal that really has none."], "caution": "Some of these results are doubtful; see the notes after them.", "structure": {"cell": {"a": 5.599, "b": 6.041, "c": 5.28, "beta": 116.44}, "sites": [["Cu", "2a", 0, 0, 0], ["Cu", "4e", 0.4633, 0.1157, 0.7507], ["O", "4e", 0.3183, 0.1275, 0.0256], ["F", "4e", 0.2304, 0.621, 0.8777]], "relaxed_in": "r²SCAN+U (U = 3 eV on Cu)", "starting_structure": "a calculated one from the Materials Project"}, "values": {"neel_temperature_K": null, "mean_field_temperature_K": null, "curie_weiss_temperature_K": 6.3, "model_keeps_the_order": false, "magnon_bandwidth_meV": null, "mean_spins_with_what_they_induce_μB": {"Cu1": 1.0, "Cu2": 1.0}, "chief_couplings": [{"pair": "Cu1–Cu2", "distance_Å": 2.78, "neighbours": 2, "spins": "parallel", "J_meV": 3.7}, {"pair": "Cu1–Cu2", "distance_Å": 3.29, "neighbours": 2, "spins": "parallel", "J_meV": 1.6}, {"pair": "Cu1–Cu2", "distance_Å": 3.46, "neighbours": 2, "spins": "opposed", "J_meV": -7.3}, {"pair": "Cu1–Cu2", "distance_Å": 3.71, "neighbours": 2, "spins": "opposed", "J_meV": 0.5}, {"pair": "Cu1–Cu2", "distance_Å": 4.41, "neighbours": 2, "spins": "opposed", "J_meV": 0.9}, {"pair": "Cu1–Cu2", "distance_Å": 4.44, "neighbours": 2, "spins": "opposed", "J_meV": -0.9}, {"pair": "Cu2–Cu2", "distance_Å": 2.84, "neighbours": 1, "spins": "opposed", "J_meV": 9.0}, {"pair": "Cu2–Cu2", "distance_Å": 3.05, "neighbours": 2, "spins": "parallel", "J_meV": 2.0}, {"pair": "Cu2–Cu2", "distance_Å": 3.1, "neighbours": 2, "spins": "opposed", "J_meV": -3.1}, {"pair": "Cu2–Cu2", "distance_Å": 3.18, "neighbours": 1, "spins": "opposed", "J_meV": -0.9}, {"pair": "Cu2–Cu2", "distance_Å": 4.86, "neighbours": 1, "spins": "parallel", "J_meV": -0.44}]}, "ground_state": {"method": "r²SCAN+U", "program": "dft", "energy_above_hull_meV_per_atom": 33, "magnetic_order": "antiferromagnetic"}, "notes_on_the_results": {"notes": ["They are fitted to E = −Σ J e·e over pairs of unit vectors, so a positive J favours parallel spins. There are 16 couplings, out to 5.3 Å, which take in those of longer bonds. Of the couplings, 5 are too small to tell from none, and taken as none. The fit has no separate term for 3 bonds within that reach, the shortest at 5.28 Å, so their couplings are either missing or taken in by others. The fit misses the energies by 0.22 meV per spin, where those energies span 21 meV per spin. So large a misfit could hide weak couplings that matter, so the results are rough.", "All of one atom's couplings add up to: Cu1 +24.4, Cu2 +13.8 meV. In such a sum each counts as positive where it favours this order. In the model, parallel spins lie 7.8 meV per spin above this order, with the structure held.", "Cooled in UppASD, the model ends in a spiral or canted state, 1.1 meV per spin below this order. That gain is 11.0% of the cooled state's energy. In that state the Cu1–Cu2 pairs at 2.78 Å that are parallel in this order have a mean cosine of +0.32, and the Cu2–Cu2 pairs at 2.84 Å that are opposed in this order have a mean cosine of +0.17.", "In a classical Monte Carlo (UppASD) the cooled state orders at 36 K, against 75 K in mean field. Since that state isn't the collinear order that was calculated, neither of its temperatures is given as a value."]}, "run_times": {"this_property": ["r²SCAN+U single point, 19 runs (28 atoms, 36 k-points, spin-polarised): 11 to 27 s each on 16 vCPUs, summing to 5.3 min.", "r²SCAN+U single point, 6 runs (14 atoms, 60 k-points, spin-polarised): 18 to 41 s each on 4 vCPUs (AMD EPYC), summing to 2.6 min.", "UppASD, classical Heisenberg Monte Carlo temperature scan with the model's ground state (12 spins and 76 couplings per cell, supercells of some thousands of spins): 34 s on 16 vCPUs (AMD EPYC).", "Together these used 1.7 vCPU-hours."]}}